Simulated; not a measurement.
{"title": "On bare amorphous HfO₂, one Hf atom takes 3 OCH₃", "sort": "removal by an acid", "process": "A model of a step in thermal atomic layer etching. Materials and reagents are varied systematically, so this pair needn't be a known or workable etch.", "surface": "bare amorphous HfO₂. The reacting atom is one of the top Hf atoms, chosen for its low coordination. It starts with 5 O as neighbours.", "notation": "Each energy is that of its equation's right side less the left, so it's negative where energy is released. What isn't in square brackets is a gas.", "series": [{"series": "On oxides, a metal atom takes 3 OCH₃", "what_changes": "the surface", "here": "bare amorphous HfO₂"}, {"series": "On bare amorphous HfO₂, one Hf atom takes 3 of an anionic ligand", "what_changes": "the ligand", "here": "OCH₃"}, {"series": "On bare amorphous HfO₂, one Hf atom takes one OCH₃ after another", "what_changes": "their number", "here": 3}], "method": {"slab": "The slab was cut from a glass that the learned potential PET-MAD-S 1.6 quenched from the melt, and that r²SCAN+rVV10 relaxed to zero stress. Its lower part is held, and carries three split water molecules. That potential placed the water, and annealed the slab, and r²SCAN+rVV10 then chose among several forms. For this record DFT relaxed all but the 49 held atoms of the slab's 93 (Hf₂₈H₆O₅₉), in a periodic cell of 11.05 by 10.82 Å at 92° (1.19 nm²) that is 30 Å high.", "dft": "Plane-wave PAW DFT in our DFT code, with a cutoff of 570 eV (around which the plane waves fade out), the Γ point alone, Gaussian smearing of 0.02 eV and a dipole correction. Each gas is one molecule in a box, at the same cutoff. Structures were converged on r²SCAN+rVV10's own forces, to 0.03 eV/Å unless a doubt says otherwise, by our optimiser, in which a learned potential only chooses the next point. Each energy is then a single point with a search for lower electronic states, magnetic ones included. The values in HSE06-D3(BJ), rev-vdW-DF2, RPBE and ωB97M-V are such single points on r²SCAN+rVV10's structures, and not those methods' own minima or saddles. RPBE has no dispersion term, so can put a state that dispersion binds, as it does a large adsorbed molecule, far too high.", "search": "Each changed surface was searched with the potential PET-MAD-S 1.6, learned from r²SCAN without spin, with D3(BJ) added, in 432 to 576 relaxations from random starts, short hot dynamics, ligands placed anew, hops of anions and hops of protons. Only forms in which every ligand is whole and bonded to the reacting atom, and no other metal atom has moved by over 1.6 Å, were counted. Those counts include a deeper search, from new starts and with more moves of anions, for the surface with 2 OCH₃ on its Hf atom and 2 H on its O atoms and the surface with 3 OCH₃ on its Hf atom and 3 H on its O atoms. Molecules' shapes and spins were searched with the learned potential OrbMol-v2. DFT relaxed the lowest one or few of each, and its own lowest is given. A lower form may exist."}, "known_errors": ["This sort missed our check against whether acetylacetone etches oxide powders continuously, a little or not at all, which tests only an order. Over 9 cases, the energy of an atom's whole removal from one flat face in r²SCAN+rVV10 put 7 of 20 like pairs (35%) in the measured order, where the mark was 75% and chance gives 50%. So these energies alone don't tell which oxides an acid etches. No other acid was tested. Split afterwards, 4 of 6 pairs of one valence were right, but only 3 of the other 14. The likely reason is that these energies lack the entropy of the gas that is used up, and so favour a metal that takes more ligands.", "A search with twice the effort and another seed led DFT to a form of one of the changed surfaces over 0.1 eV lower in 11 of 46 repeated cases (by up to 1.33 eV). Those repeats were made without any deeper search. On halides, slabs with 1.5 to 2.1 times the atoms changed 12 cases' energies by 0.076 eV on average (2.1% of their mean size), and by at most 0.22. VASP, on the same structures and where it found the same total moments, changed 26 cases' energies by 0.035 eV on average (1.3% of their mean size), and by at most 0.18. A finer k-mesh changed 24 cases' energies by 0.007 eV on average (0.2% of their mean size), and by at most 0.08.", "With two or more ligands on the atom, one search alone can miss a far lower form. ", "Molecules and crystals passed our check of the changes between like cases, against measured or tabulated enthalpies, which include the vibrations that these energies lack. r²SCAN+rVV10's mean errors, with their shares of the enthalpies' mean size, were 0.17 eV (5%) for 19 sublimations of halides, 0.10 eV (9%) for 13 gaseous dimers and adducts, 0.31 eV (33%) for 9 gas reactions that each exchange two to four F for Cl (half of it from InF₃ alone) and 0.33 eV (35%) for 4 reactions that form gaseous acetylacetonates. In the first two groups its values mostly lie above the enthalpies. On r²SCAN+rVV10's structures the four shares were 4, 8, 50 and 52% in HSE06-D3(BJ); 11, 10, 39 and 46% in rev-vdW-DF2; 43, 42, 41 and 53% in RPBE; 4, 5, 35 and 24% in ωB97M-V.", "Energies are electronic ones, extrapolated to no smearing, with no zero-point, thermal or entropy terms and no spin–orbit coupling. They hold for this slab and coverage, and the slab's size wasn't varied for this case.", "These are differences between minima. No barrier was calculated, nor any decomposition of the ligands, and each gas is the one written molecule, though some would condense or form larger ones."], "doubts": ["This is one patch of 1.2 nm² of one glass, whose sites differ from each other and from other patches'."], "values": [{"quantity": "energy to take up the last ligand from its acid", "definition": "[the surface with 2 OCH₃ on its Hf atom and 2 H on its O atoms] + CH₃OH → [the surface with 3 OCH₃ on its Hf atom and 3 H on its O atoms]", "eV": {"r²SCAN+rVV10": -0.99, "HSE06-D3(BJ)": -0.82, "rev-vdW-DF2": -0.73, "RPBE": 0.37, "ωB97M-V": -1.01}, "agreement": "The 4 methods with dispersion agree on the sign, and span 0.28 eV, or 28% of r²SCAN+rVV10's value. RPBE, without dispersion, has the opposite sign to r²SCAN+rVV10."}], "notes": ["In the search for the surface with 2 OCH₃ on its Hf atom and 2 H on its O atoms, the learned potential met a form 0.14 eV below its own lowest, in which a ligand was no longer bonded to the reacting atom, and which DFT didn't calculate. That form was passed over, so the state may be metastable.", "With 2 OCH₃, 1 of the surface's own O has changed site. That state's energy includes this, on which the methods can differ much.", "With 3 OCH₃, 1 of the surface's own O has changed site. That state's energy includes this, on which the methods can differ much."], "states": {"about": "All of these are r²SCAN+rVV10's, unless a key names another method. An atom's number is its place in the cell, and a bonded neighbour is any atom within about 1.3 times the sum of the covalent radii. A slab's gap and edges are those of the whole thin slab at its k-points, surface states and underside included, so they aren't the material's own. The dipole is the whole cell's, and is positive where its positive end is on top. Numbers differ from state to state. Positions are those of the reacting atom, its ligands and their bonded neighbours, or of the atoms around a vacancy, with the vacuum along +z.", "each": [{"state": "the starting surface", "formula": "Hf₂₈H₆O₅₉", "bonded_neighbours_Å": {"Hf84": "O68 2.01, O83 2.01, O54 2.02, O81 2.06, O78 2.22"}, "bonds_that_tie_it_to_the_surface_Å": {"Hf84": [2.01, 2.01, 2.02, 2.06, 2.22]}, "bader_charges_e": {"Hf84": 2.67}, "gap_eV": {"r²SCAN+rVV10": 4.29, "HSE06-D3(BJ)": 5.35}, "band_edges_from_the_vacuum_eV": {"r²SCAN+rVV10": {"highest_filled": -7.09, "lowest_empty": -2.8}, "HSE06-D3(BJ)": {"highest_filled": -7.79, "lowest_empty": -2.43}}, "dipole_e_Å": -0.37, "positions_Å": "O54 0.50 6.81 13.90; O68 3.05 8.14 14.26; O78 0.85 4.96 15.83; O81 3.36 5.31 15.56; O83 0.99 8.44 15.93; Hf84 1.97 6.80 15.29"}, {"state": "the surface with 2 OCH₃ on its Hf atom and 2 H on its O atoms", "formula": "Hf₂₈C₂H₁₄O₆₁", "other_starts_relaxed_by_dft_lie_higher_by_eV": [0.17, 0.17], "bonded_neighbours_Å": {"Hf84": "O100 1.90, O81 1.98, O68 2.06, O78 2.10, O54 2.34, O94 2.43", "H99": "O83 0.96", "H105": "O82 0.97"}, "bonds_that_tie_it_to_the_surface_Å": {"Hf84": [1.98, 2.06, 2.1, 2.34]}, "ligands'_bonds_to_metal_atoms_Å": ["OCH₃: O94–Hf64 2.38, O94–Hf69 2.22, O94–Hf84 2.43", "OCH₃: O100–Hf84 1.90"], "rise_from_its_starting_place_Å": 0.17, "bader_charges_e": {"Hf84": 2.7, "O94": -1.27, "O100": -1.24, "sum over the ligands": -1.33}, "gap_eV": {"r²SCAN+rVV10": 4.35, "HSE06-D3(BJ)": 5.46}, "dipole_e_Å": -0.06}, {"state": "the surface with 3 OCH₃ on its Hf atom and 3 H on its O atoms", "formula": "Hf₂₈C₃H₁₈O₆₂", "other_starts_relaxed_by_dft_lie_higher_by_eV": [0.06, 0.2, 0.22], "bonded_neighbours_Å": {"Hf84": "O81 1.96, O100 1.98, O68 2.08, O78 2.16, O106 2.26, O94 2.57, O54 2.63", "H99": "O72 0.98", "H105": "O83 0.96", "H111": "O82 0.97"}, "bonds_that_tie_it_to_the_surface_Å": {"Hf84": [1.96, 2.08, 2.16, 2.63]}, "ligands'_bonds_to_metal_atoms_Å": ["OCH₃: O94–Hf64 2.36, O94–Hf69 2.19, O94–Hf84 2.57", "OCH₃: O100–Hf84 1.98", "OCH₃: O106–Hf55 2.12, O106–Hf84 2.26"], "rise_from_its_starting_place_Å": 0.28, "bader_charges_e": {"Hf84": 2.7, "O94": -1.26, "O100": -1.23, "O106": -1.25, "sum over the ligands": -2.06}, "gap_eV": {"r²SCAN+rVV10": 4.29, "HSE06-D3(BJ)": 5.43}, "band_edges_from_the_vacuum_eV": {"r²SCAN+rVV10": {"highest_filled": -6.11, "lowest_empty": -1.82}, "HSE06-D3(BJ)": {"highest_filled": -6.85, "lowest_empty": -1.42}}, "dipole_e_Å": 0.26, "positions_Å": "O54 0.43 6.92 13.93; Hf55 5.00 4.39 15.80; Hf64 2.33 10.10 14.74; O68 2.97 8.14 14.20; Hf69 -0.85 8.50 14.69; O72 4.71 2.89 17.38; O78 1.10 5.02 15.78; O81 3.68 5.42 14.63; O82 3.02 10.99 16.70; O83 1.96 2.73 17.21; Hf84 2.48 6.66 15.57; O94 0.92 8.66 15.97; C95 0.63 8.98 17.34; H96 0.14 9.95 17.40; H97 -0.05 8.22 17.76; H98 1.56 8.99 17.91; H99 3.76 2.93 17.63; O100 3.27 7.94 16.85; C101 4.53 8.27 17.35; H102 4.44 9.02 18.15; H103 5.06 7.39 17.74; H104 5.16 8.71 16.57; H105 1.56 3.41 17.77; O106 3.56 5.32 17.04; C107 3.53 5.41 18.44; H108 2.90 4.61 18.87; H109 4.53 5.30 18.87; H110 3.11 6.37 18.75; H111 2.32 11.46 17.18"}, {"state": "CH₃OH", "formula": "CH₄O", "bonded_neighbours_Å": {"H1": "O2 0.96"}, "bader_charges_e": {"H1": 0.56, "O2": -1.11}}]}, "run_times": ["r²SCAN+rVV10 relaxation in our DFT code, with the learned potential PET-MAD choosing the steps, 8 runs (93 to 111 atoms): 36 to 108 s each on 16 vCPUs (AMD EPYC, Intel Xeon).", "r²SCAN+rVV10 single point in our DFT code, with a search for lower electronic states, 8 runs (93 to 111 atoms): 109 to 322 s each on 16 vCPUs (AMD EPYC, Intel Xeon).", "search for low forms with the learned potential PET-MAD and D3(BJ), 7 runs (96 to 111 atoms): 898 to 2,894 s each on 16 vCPUs (AMD EPYC, Intel Xeon).", "search for low forms with the learned potential PET-MAD and D3(BJ) (93 atoms): 1,671 s on 32 vCPUs (AMD EPYC).", "rev-vdW-DF2 single point in our DFT code, with a search for lower electronic states, 3 runs (93 to 111 atoms): 45 to 70 s each on 16 vCPUs (AMD EPYC, Intel Xeon).", "RPBE single point in our DFT code, with a search for lower electronic states, 3 runs (93 to 111 atoms): 38 to 91 s each on 16 vCPUs (AMD EPYC, Intel Xeon).", "HSE06-D3(BJ) single point in our DFT code, with a search for lower electronic states (93 atoms): 17 s on one H200.", "ωB97M-V single point in our DFT code, with a search for lower electronic states (93 atoms): 49 s on one H200.", "HSE06-D3(BJ) single point in our DFT code, with a search for lower electronic states, 2 runs (105 to 111 atoms): 523 to 1,076 s each on 16 vCPUs (AMD EPYC, Intel Xeon).", "ωB97M-V single point in our DFT code, with a search for lower electronic states, 2 runs (105 to 111 atoms): 1,896 to 2,009 s each on 16 vCPUs (AMD EPYC).", "search for a molecule's low forms with the learned potential OrbMol-v2 (6 atoms): 9 s on 8 vCPUs (Intel Xeon).", "r²SCAN+rVV10 relaxation of a molecule in our DFT code, with the learned potential OrbMol-v2 choosing the steps (6 atoms): 14 s on 16 vCPUs (AMD EPYC).", "r²SCAN+rVV10 single point of a molecule in our DFT code, with a search for lower electronic states (6 atoms): 38 s on 8 vCPUs (AMD EPYC).", "rev-vdW-DF2 single point of a molecule in our DFT code, with a search for lower electronic states (6 atoms): 20 s on 8 vCPUs (AMD EPYC).", "RPBE single point of a molecule in our DFT code, with a search for lower electronic states (6 atoms): 15 s on 8 vCPUs (AMD EPYC).", "HSE06-D3(BJ) single point of a molecule in our DFT code, with a search for lower electronic states (6 atoms): 24 s on 8 vCPUs (AMD EPYC).", "ωB97M-V single point of a molecule in our DFT code, with a search for lower electronic states (6 atoms): 80 s on 8 vCPUs (AMD EPYC)."]}